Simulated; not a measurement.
{"material": "amorphous Al₆₈Si₃₂ oxynitride with 31% N", "nominal_atomic_percent": {"Al": 27.9, "N": 18.28, "O": 40.69, "Si": 13.13}, "how_its_cells_were_made": "The learned potential PET-MAD-S 1.6 cooled 6 melts of about 100 atoms (starting temperature 3300 to 4100 K) at 73 to 91 K/ps, with its pressure corrected to DFT's, to 45% of their starting temperature, and then to 300 K in a few ps. VASP, in r²SCAN+rVV10 without spin, then relaxed each glass's atoms and volume at 0 K. Springs kept the hot anions from pairing. So fast a quench leaves more disorder than a real glass has, and the composition may really crystallise or unmix.", "cell": "Number 4 of 6. One cell's values scatter about the glass's.", "atoms_in_the_cell": {"Al": 27, "N": 19, "O": 40, "Si": 14}, "structure": {"method": "A learned potential's quench, last relaxed in r²SCAN+rVV10 by our DFT code.", "cubic_cell_side_angstrom": 10.484, "positions_angstrom": {"Al": [[5.61, 8.29, 6.99], [6.52, 6.03, 8.14], [1.73, 3.34, 0.38], [8.31, 8.54, 6.25], [1.29, 7.1, 3.09], [1.88, 0.21, 9.56], [1.0, 8.1, 0.53], [9.35, 5.81, 5.02], [0.08, 2.73, 8.93], [1.58, 0.22, 6.12], [7.17, 4.59, 10.35], [4.01, 3.42, 5.88], [7.83, 4.72, 2.63], [3.69, 6.96, 9.53], [6.38, 5.5, 5.39], [9.32, 0.93, 5.42], [2.54, 3.65, 3.31], [8.02, 9.86, 3.25], [7.05, 0.69, 6.99], [8.74, 7.5, 9.23], [7.15, 1.8, 1.53], [4.31, 2.79, 1.51], [6.76, 7.48, 3.74], [0.49, 7.78, 6.85], [1.73, 5.74, 5.33], [1.43, 5.09, 8.34], [9.78, 0.34, 0.57]], "N": [[9.39, 1.0, 9.32], [5.18, 2.15, 5.18], [7.13, 4.81, 6.85], [0.67, 8.65, 2.35], [5.67, 10.08, 6.58], [7.85, 2.14, 5.78], [2.73, 6.74, 4.2], [9.74, 4.17, 5.8], [0.42, 1.61, 5.76], [0.52, 4.44, 9.92], [1.37, 6.25, 7.02], [2.18, 3.85, 5.15], [5.41, 1.48, 1.11], [7.81, 2.92, 0.18], [5.22, 6.77, 3.03], [7.72, 5.8, 4.09], [5.56, 7.22, 5.49], [8.1, 0.18, 1.42], [8.75, 10.28, 6.83]], "O": [[1.1, 3.43, 7.61], [0.34, 6.02, 4.13], [0.27, 0.89, 1.9], [4.34, 10.28, 4.18], [9.44, 7.23, 6.06], [5.69, 4.6, 9.27], [8.86, 3.14, 8.17], [6.77, 1.49, 8.49], [3.11, 5.31, 8.95], [10.09, 6.98, 10.31], [1.07, 9.08, 5.91], [9.16, 5.07, 1.52], [3.59, 0.24, 9.74], [1.21, 6.3, 1.45], [9.61, 10.38, 3.96], [0.55, 9.75, 10.34], [4.04, 3.34, 7.62], [1.01, 0.14, 7.96], [5.64, 9.4, 0.4], [7.78, 5.98, 9.42], [4.42, 6.32, 0.47], [1.46, 3.67, 2.01], [7.33, 8.44, 2.25], [1.34, 1.9, 9.95], [1.82, 0.16, 3.87], [6.96, 0.66, 3.79], [3.34, 2.05, 2.88], [3.55, 3.32, 10.42], [2.36, 7.97, 9.87], [9.93, 8.52, 8.24], [7.22, 3.02, 3.08], [8.02, 8.78, 10.08], [7.7, 8.72, 4.62], [3.18, 0.84, 6.3], [6.48, 5.04, 1.44], [3.44, 10.18, 1.73], [4.7, 4.91, 5.06], [4.13, 4.35, 2.36], [5.01, 7.18, 8.3], [7.31, 7.76, 7.55]], "Si": [[4.34, 6.58, 4.44], [4.62, 0.53, 5.63], [9.88, 10.22, 8.17], [8.34, 3.65, 6.63], [0.71, 3.22, 5.97], [3.27, 0.4, 3.16], [8.03, 2.07, 9.25], [4.17, 4.05, 9.03], [0.5, 10.19, 2.98], [10.45, 5.57, 0.65], [7.2, 9.3, 0.84], [6.72, 2.1, 4.45], [4.97, 5.72, 1.8], [4.55, 0.12, 0.55]]}}, "density": {"method": "The volume that VASP's r²SCAN+rVV10 gave after the learned potential's quench.", "known_error": "It was 4% from the measured density (root mean square) in 45 oxide glasses and dense films.", "g_per_cm3": 2.92}, "thermal_conductivity": {"method": "Calculated by the harmonic theory of Allen and Feldman, in r²SCAN+rVV10 without spin, by our plane-wave PAW DFT code. That relaxed the cell's atoms again at its volume, to 0.003 eV/Å, and found its force constants by perturbation theory, at 500 eV and Γ. They were interpolated to 4×4×4 wavevectors, with the long-ranged forces of the Born charges. A mode's diffusivity sums its couplings to the others by the heat flux, and we gave that sum's delta function a Gaussian's standard deviation of 1.6 meV, which is four spacings of the lower half of the modes. The modes have Bose–Einstein statistics, and the structure is frozen at every temperature. Anharmonicity, the long free paths of sound waves, any electrons' heat and a film's interfaces are left out.", "known_error": "It usually reads low, and it failed its check on films. For about 55 bulk oxide glasses at room temperature, it gave a median 0.8 of the measured value, and 0.65 to 1.1 for eight in ten. About a quarter of those were measured as diffusivities, which we multiplied by our own heat capacities. For 19 oxide and nitride films the median was 0.8 too, but that range was 0.5 to 1.6, and it predicted the changes between one laboratory's films no better than assuming none. In–Zn and In–Ga–Zn oxides read 0.45 to 0.75, and no oxide of Hf or Zr could be checked. Other temperatures are nearly unchecked, and the cold values can be much lower still, as Si₃N₄'s was at 100 K.", "at_300_k_w_per_m_k": 1.34, "along_x_y_and_z_at_300_k_w_per_m_k": [1.38, 1.29, 1.35], "by_temperature_w_per_m_k": {"100 K": 0.53, "150 K": 0.83, "200 K": 1.06, "250 K": 1.22, "300 K": 1.34, "400 K": 1.5, "500 K": 1.59, "600 K": 1.65}}, "dielectric_response": {"method": "Perturbation theory in r²SCAN+rVV10 by our DFT code, on a shifted 2×2×2 mesh, with the ions' part from the harmonic modes at Γ. One soft mode can dominate that part in a cell.", "known_error": "These weren't themselves checked against measurements. In 356 oxide cells both constants were a median 2% above those of a method in VASP, whose static constant erred by about 25% against measured oxides. That one was 1.6 to 1.8 times too high for five of nine films with much La or Zr, and only 0.4 to 0.6 of the four highest measured constants, those of Nb₂O₅, SrTa₂O₆, LaLuO₃ and a bismuth borate.", "electronic_dielectric_constant": 3.08, "static_dielectric_constant": 7.96, "mean_born_charges_e": {"Al": 2.73, "N": -2.2, "O": -1.89, "Si": 3.14}}, "run_times": ["r²SCAN+rVV10 relaxation, perturbation theory with a field and Allen–Feldman sums in our DFT code (100 atoms): 383 s on 16 vCPUs (AMD EPYC)."]}